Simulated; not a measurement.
{"formula": "C12H8MnN4S2", "space_group": "C2/c", "property": "electronic permittivity and Born charges", "method": {"name": "HSE06 perturbation theory, with the ions held, on the structure from r²SCAN+rVV10, in its magnetic order", "program": "dft", "known_error": "In our tests of HSE06 on 15 magnetic insulators, beside four in which it gave no value or didn't finish, the electronic permittivity was typically 6% from the measured one, and no crystal's mean error was much over 10%, except in two compounds of Eu, whose values were 20 and 51% too high, but no tested crystal was molecular or hydrogen-bonded or was made of layers or chains."}, "notes": ["The indices and the reflectance, at normal incidence, hold well below the gap and above the vibrations, and the polarisability is by Clausius and Mossotti's relation. A single permittivity is a mean over directions, and the single index and the reflectance follow from the mean electronic permittivity. The principal indices are listed lowest first, and the birefringence is their spread.", "Tensors have x along a and y in the plane of a and b, and a Born tensor is that of the atom at its site's listed position, with a row for each direction of the field. An element's sites are numbered in the structure's order.", "The structure's stability wasn't tested in HSE06.", "The remaining notes are on the crystal's structure and ground state.", "Without a U, the gap in r²SCAN+rVV10 of a compound with moments on an open d shell can be several times too narrow.", "r²SCAN+rVV10 can choose the wrong magnetic order, or give one to a crystal that really has none."], "values": {"electronic_permittivity": 3.21, "refractive_index": 1.79, "principal_refractive_indices": [1.63, 1.781, 1.952], "birefringence": 0.322, "reflectance_below_the_gap": 0.081, "electronic_polarisability_Å3_per_formula_unit": 31.9, "electronic_permittivity_tensor": [[3.36, 0, -0.56], [0, 3.17, 0], [-0.56, 0, 3.11]], "born_charges_e": [{"site": "Mn", "mean": 2.57, "tensor": [[2.07, 0, -0.16], [0, 2.61, 0], [-0.07, 0, 3.04]]}, {"site": "C1", "mean": -0.22, "tensor": [[-0.05, 0.53, -0.01], [-0.1, -0.52, 0.06], [0.01, -0.26, -0.08]]}, {"site": "C2", "mean": 0.42, "tensor": [[0.72, 0.46, -0.3], [-0.17, 0.31, 0.09], [-0.3, -0.2, 0.23]]}, {"site": "C3", "mean": 0.23, "tensor": [[0.38, -0.13, -0.27], [0.08, 0.24, -0.03], [-0.24, 0.07, 0.06]]}, {"site": "C4", "mean": -0.34, "tensor": [[-0.68, -0.4, 0.32], [-0.15, -0.07, 0.07], [0.29, 0.19, -0.26]]}, {"site": "C5", "mean": 0.07, "tensor": [[-0.24, -0.44, 0.08], [0.23, 0.37, -0.1], [0.07, 0.23, 0.07]]}, {"site": "C6", "mean": 1.01, "tensor": [[0.22, 0.51, -0.71], [0.56, 1.03, -1.17], [-0.9, -1.54, 1.78]]}, {"site": "N1", "mean": -1.43, "tensor": [[-0.83, 0.4, 0.51], [0.48, -1.46, -0.83], [0.73, -1.14, -2.0]]}, {"site": "N2", "mean": -0.67, "tensor": [[-0.54, -0.22, 0.11], [-0.17, -0.89, 0.11], [0.1, 0.1, -0.57]]}, {"site": "H1", "mean": 0.13, "tensor": [[0.05, 0.02, 0.07], [-0.01, 0.2, 0.03], [0.05, -0.01, 0.15]]}, {"site": "H2", "mean": 0.15, "tensor": [[0.17, 0.02, 0.02], [0.01, 0.13, -0.05], [-0.01, -0.03, 0.14]]}, {"site": "H3", "mean": 0.14, "tensor": [[0.14, 0.11, 0.03], [0.08, 0.07, -0.04], [0.04, -0.05, 0.2]]}, {"site": "H4", "mean": 0.14, "tensor": [[0.18, 0.08, -0.01], [0.03, 0.12, -0.01], [0.01, 0, 0.13]]}, {"site": "S", "mean": -0.92, "tensor": [[-0.56, -0.23, 0.25], [-0.25, -0.83, 0.47], [0.18, 0.68, -1.36]]}]}, "structure": {"cell": {"a": 7.519, "b": 15.917, "c": 10.505, "beta": 91.04}, "sites": [["Mn", "4e", 0, 0.0904, 0.25], ["C", "8f", 0.0844, 0.2316, 0.889], ["C", "8f", 0.0877, 0.2792, 0.2198], ["C", "8f", 0.1592, 0.1531, 0.8697], ["C", "8f", 0.1749, 0.3527, 0.1849], ["C", "8f", 0.1801, 0.3019, 0.8536], ["C", "8f", 0.2001, 0.0302, 0.551], ["N", "8f", 0.1492, 0.0143, 0.1321], ["N", "8f", 0.1602, 0.2031, 0.1995], ["H", "8f", 0.0454, 0.2384, 0.569], ["H", "8f", 0.0895, 0.0966, 0.8963], ["H", "8f", 0.1155, 0.4138, 0.1993], ["H", "8f", 0.1289, 0.3648, 0.868], ["S", "8f", 0.2345, 0.4072, 0.5607]], "relaxed_in": "r²SCAN+rVV10", "starting_structure": "a measured one from the Crystallography Open Database"}, "ground_state": {"method": "r²SCAN+rVV10", "program": "dft", "energy_above_hull_meV_per_atom": 216, "magnetic_order": "antiferromagnetic"}, "run_times": {"this_property": ["HSE06 single point (54 atoms, 12 k-points, spin-polarised): 62 s on 16 vCPUs (AMD EPYC).", "HSE06 DFPT permittivity and Born charges with their ground state (54 atoms, 12 k-points, further k-points of its own for the field's response, spin-polarised): 9.0 min on 32 vCPUs (AMD EPYC).", "Together these used 5.1 vCPU-hours."]}}